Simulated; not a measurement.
{"material": "amorphous SiO₂/largely crystalline HfO₂ with an oxide layer of 75% La and 25% Zr", "family": "dipole layers between amorphous silica and largely crystalline hafnia", "design": {"dopant": "La", "codopant": "Zr", "share": 25}, "added_cations_1e14_per_cm2": {"La": 5.44, "Zr": 1.81}, "method": "Learned potentials made this structure. NEP89 quenched the two films, and PET-MAD relaxed them, and then, with every mass set to 25 u, melted the middle of the stack at 5000 K, held it at 3200 K for 4.5 ps, cooled it to 1400 K in 9 ps and then to 100 K, and relaxed it. r²SCAN at 500 eV (PAW, Γ point, dipole correction) then relaxed it for up to 12 steps, towards 0.12 eV/Å. Atoms tagged 0 stayed where the potentials put them, and those tagged 2 moved as one body. The undoped stacks' and crystalline oxides' values were calculated beforehand in the DFT code, with the same PAW files. A threshold shift is the vacuum step of a blank, which is the same stack with a layer of HfO₂, less this stack's.", "check_against_measurements": "This method missed its check: for six elements, differences between mean shifts were 0.32 V off, where 0.25 was allowed and predicting no change gives 0.44. That supports a large change's direction, and not its size. The other quantities are unchecked. No measured shift was compared for Zr.", "limits": "There is no silicon channel, gate metal or fixed charge, and the layer was put at the interface by hand. The potentials have no explicit long-range electrostatics. PET-MAD's energies favour large dipoles more than r²SCAN's do, so it probably exaggerates differences between layers. The slab's free faces can set its gap. The melt's height is fixed by an assumed volume for each oxide, which the added thickness mostly repeats.", "note": "This is one small glass. Its step scatters from glass to glass by 0.6 to 1.2 V, depending on the layer, so only the mean of many is a prediction. A state's shares are as the DFT code divides it among the atoms, and another division would give other shares.", "zero_of_the_shifts": "The blank only adds HfO₂ to HfO₂, which should shift nothing, yet its vacuum step lies 0.26 ± 0.05 V from that of the stack with no layer, for an unknown cause. So the zero of these shifts is unsure by about that much, and those from the blank were mostly more negative than the measured ones.", "threshold_shift_of_all_cells_V": {"mean": -0.582, "standard_error": 0.071, "cells": 128, "mean_from_the_stack_with_no_layer": -0.317}, "r2SCAN": {"vacuum_step_hafnia_less_silica_eV": -0.777, "slab_gap_eV": 3.243, "highest_filled_state_shares": {"O": 0.94, "Si": 0.0, "Hf": 0.05, "La": 0.0, "Zr": 0.0}, "lowest_empty_state_shares": {"O": 0.02, "Si": 0.0, "Hf": 0.0, "La": 0.98, "Zr": 0.0}, "threshold_shift_V": -1.084, "largest_force_left_eV_per_angstrom": 0.091, "dopants": {"La": {"effective_coordination_number": 5.04, "oxygen_bond_angstrom": 2.403, "share_of_its_oxygens_on_Si": 0.7, "share_of_its_oxygens_on_Hf": 0.41}, "Zr": {"effective_coordination_number": 5.36, "oxygen_bond_angstrom": 2.089, "share_of_its_oxygens_on_Si": 0.36, "share_of_its_oxygens_on_Hf": 0.64}}, "Si_O_Si_bridges": 37, "oxygens_on_one_Si": 22, "O_O_bonds": 0}, "structure_from_the_learned_potentials": {"cell_angstrom": [10.5, 10.5, 29.0], "elements": "O O O O Si O Si O O O O O Si O O Si Si Si O Si Si O O O Si O Si O O Si O O O Si O O O O O Si Si O O Si O O O O O Si Si O O O O O O Si Si O Si O O O Si Si O O Si O O Si O Hf Hf O O O O O O O O O O O O Hf O O Hf Hf O O O Hf Hf O O Hf O Hf Hf O Hf Hf Hf Hf O O Hf O Hf O O O O O O O O O O Hf O O O O Hf Hf Hf Hf O O O O Hf O Hf O O Hf O O O O O O O La La Zr O O La O O La La O O O La Zr O", "tags": "010011110010000101000110111100010010000011101100100010111111000110101101212112222211122112221222111211121121112222121111211121222112122222212111111111111111111111111", "positions_angstrom": [[7.958, 3.794, 7.405], [6.128, 8.464, 9.779], [5.118, 6.359, 5.105], [9.864, 5.05, 5.854], [1.34, 9.313, 9.517], [0.564, 3.185, 9.452], [5.243, 3.887, 13.453], [4.206, 7.513, 11.584], [9.252, 0.925, 7.557], [0.346, 1.408, 5.424], [10.397, 2.43, 11.993], [6.62, 9.999, 7.419], [1.799, 3.466, 8.368], [5.679, 4.941, 7.194], [5.818, 0.955, 5.246], [1.138, 3.914, 18.248], [1.825, 1.175, 6.101], [5.686, 7.482, 11.013], [1.164, 7.209, 6.312], [4.845, 2.131, 5.797], [5.746, 4.946, 5.561], [6.19, 3.446, 9.458], [6.338, 0.085, 12.359], [1.703, 10.051, 6.107], [0.122, 3.494, 10.921], [0.326, 0.013, 9.211], [8.869, 5.635, 11.484], [6.009, 5.938, 10.514], [5.318, 7.782, 7.435], [0.31, 5.913, 6.886], [3.46, 8.271, 5.76], [3.851, 3.328, 13.972], [8.858, 8.914, 8.586], [5.643, 9.071, 8.368], [2.211, 9.994, 10.785], [2.117, 8.838, 8.185], [7.311, 4.863, 5.096], [4.976, 3.59, 5.045], [1.847, 2.175, 7.389], [2.095, 8.552, 6.587], [9.563, 7.571, 9.178], [2.121, 4.503, 19.439], [7.939, 4.317, 11.14], [9.296, 1.217, 5.927], [10.336, 9.92, 12.166], [3.144, 3.286, 9.236], [4.357, 10.012, 8.686], [9.771, 6.56, 7.912], [8.733, 6.788, 10.343], [6.4, 3.652, 7.878], [5.002, 7.804, 5.835], [8.697, 2.614, 5.351], [0.466, 7.987, 9.92], [8.28, 0.032, 5.378], [8.333, 0.676, 10.035], [6.74, 7.917, 12.194], [1.719, 8.306, 12.727], [9.216, 0.024, 8.892], [6.537, 9.223, 13.174], [7.945, 9.282, 14.059], [6.719, 10.214, 5.782], [3.318, 1.574, 5.523], [5.481, 2.404, 7.307], [0.112, 9.635, 15.19], [1.627, 10.23, 15.105], [8.514, 4.124, 5.909], [6.561, 3.124, 14.053], [6.064, 8.851, 5.157], [6.347, 4.412, 10.781], [8.647, 6.085, 12.98], [1.253, 4.799, 7.618], [1.444, 9.836, 12.281], [6.269, 2.42, 22.131], [5.924, 7.638, 18.491], [7.734, 2.418, 23.524], [10.282, 0.678, 20.244], [1.172, 6.288, 14.608], [1.016, 5.921, 22.134], [1.017, 9.425, 22.131], [1.019, 2.424, 22.141], [8.992, 9.434, 21.934], [3.78, 7.674, 23.89], [4.963, 0.664, 20.167], [7.775, 3.939, 19.519], [2.047, 9.532, 18.216], [6.586, 4.166, 23.953], [3.744, 9.435, 21.935], [0.03, 5.53, 16.026], [4.676, 5.874, 18.39], [3.779, 4.172, 23.901], [5.156, 7.669, 22.425], [7.739, 5.918, 23.523], [10.129, 4.172, 20.431], [1.342, 7.673, 23.943], [8.995, 2.422, 21.942], [5.15, 0.671, 22.423], [7.731, 2.91, 15.654], [8.739, 1.366, 14.782], [4.906, 0.811, 16.387], [10.4, 0.674, 22.426], [6.474, 4.308, 16.592], [6.074, 4.379, 18.568], [3.308, 9.354, 19.769], [6.592, 7.669, 23.949], [3.371, 5.989, 19.932], [3.746, 2.291, 19.837], [7.739, 9.422, 23.52], [9.074, 2.44, 19.835], [10.485, 2.68, 18.347], [6.903, 9.696, 16.665], [2.489, 5.921, 23.52], [6.266, 9.42, 22.135], [2.487, 2.422, 23.529], [9.026, 4.173, 23.897], [5.35, 5.489, 13.719], [1.335, 0.671, 23.952], [2.33, 7.608, 19.994], [2.412, 2.417, 18.257], [2.404, 0.705, 20.067], [5.21, 2.501, 18.355], [9.026, 0.67, 23.898], [4.801, 4.142, 20.315], [7.175, 9.085, 19.158], [9.133, 5.788, 19.689], [6.583, 0.671, 23.949], [10.44, 5.306, 18.158], [3.777, 0.674, 23.897], [1.338, 4.175, 23.955], [10.404, 7.674, 22.421], [6.252, 0.537, 18.317], [8.977, 9.586, 19.74], [10.403, 4.17, 22.429], [4.906, 7.664, 20.275], [8.993, 5.924, 21.937], [9.031, 7.675, 23.89], [3.746, 5.919, 21.937], [2.488, 9.426, 23.518], [3.744, 2.426, 21.943], [5.151, 4.167, 22.428], [9.727, 10.193, 17.887], [6.268, 5.917, 22.138], [1.135, 0.702, 18.381], [1.586, 4.229, 16.689], [4.728, 9.38, 18.215], [1.949, 0.276, 13.536], [9.212, 7.043, 15.797], [5.298, 8.79, 14.145], [2.823, 9.114, 15.355], [5.513, 7.455, 16.486], [4.342, 1.416, 9.814], [3.376, 7.077, 13.684], [8.686, 10.32, 16.047], [10.405, 5.036, 11.246], [9.08, 4.317, 15.464], [7.104, 6.293, 15.158], [7.733, 0.938, 19.708], [7.388, 6.243, 18.678], [8.548, 0.939, 12.338], [10.068, 7.866, 13.64], [9.726, 7.689, 20.123], [7.695, 1.586, 17.166], [5.383, 3.607, 11.795], [3.468, 2.606, 16.101], [4.757, 9.376, 16.05], [1.716, 0.945, 16.183]]}, "structure_after_r2SCAN": {"cell_angstrom": [10.5, 10.5, 29.0], "elements": "O O O O Si O Si O O O O O Si O O Si Si Si O Si Si O O O Si O Si O O Si O O O Si O O O O O Si Si O O Si O O O O O Si Si O O O O O O Si Si O Si O O O Si Si O O Si O O Si O Hf Hf O O O O O O O O O O O O Hf O O Hf Hf O O O Hf Hf O O Hf O Hf Hf O Hf Hf Hf Hf O O Hf O Hf O O O O O O O O O O Hf O O O O Hf Hf Hf Hf O O O O Hf O Hf O O Hf O O O O O O O La La Zr O O La O O La La O O O La Zr O", "tags": "010011110010000101000110111100010010000011101100100010111111000110101101212112222211122112221222111211121121112222121111211121222112122222212111111111111111111111111", "positions_angstrom": [[7.958, 3.794, 7.405], [6.161, 8.452, 9.752], [5.118, 6.359, 5.105], [9.864, 5.05, 5.854], [1.344, 9.307, 9.519], [0.588, 3.162, 9.456], [5.36, 3.802, 13.426], [4.253, 7.506, 11.542], [9.252, 0.925, 7.557], [0.346, 1.408, 5.424], [10.441, 2.45, 12.017], [6.62, 9.999, 7.419], [1.799, 3.466, 8.368], [5.679, 4.941, 7.194], [5.818, 0.955, 5.246], [1.249, 3.814, 18.186], [1.825, 1.175, 6.101], [5.729, 7.455, 10.973], [1.164, 7.209, 6.312], [4.845, 2.131, 5.797], [5.746, 4.946, 5.561], [6.198, 3.427, 9.444], [6.412, 0.021, 12.381], [1.703, 10.051, 6.107], [0.136, 3.493, 10.918], [0.334, 0.008, 9.203], [8.883, 5.623, 11.449], [6.013, 5.907, 10.458], [5.318, 7.782, 7.435], [0.31, 5.913, 6.886], [3.46, 8.271, 5.76], [3.991, 3.202, 13.959], [8.858, 8.914, 8.586], [5.643, 9.071, 8.368], [2.233, 9.983, 10.765], [2.117, 8.838, 8.185], [7.311, 4.863, 5.096], [4.976, 3.59, 5.045], [1.847, 2.175, 7.389], [2.095, 8.552, 6.587], [9.564, 7.572, 9.173], [2.212, 4.445, 19.367], [7.96, 4.308, 11.097], [9.296, 1.217, 5.927], [10.4, 9.897, 12.153], [3.162, 3.315, 9.208], [4.357, 10.012, 8.686], [9.771, 6.56, 7.912], [8.728, 6.784, 10.324], [6.4, 3.652, 7.878], [5.002, 7.804, 5.835], [8.697, 2.614, 5.351], [0.468, 7.981, 9.914], [8.28, 0.032, 5.378], [8.342, 0.678, 10.024], [6.807, 7.858, 12.134], [1.79, 8.28, 12.706], [9.224, 0.019, 8.889], [6.635, 9.137, 13.15], [8.048, 9.194, 14.019], [6.719, 10.214, 5.782], [3.318, 1.574, 5.523], [5.481, 2.404, 7.307], [0.234, 9.545, 15.163], [1.743, 10.15, 15.079], [8.514, 4.124, 5.909], [6.716, 3.07, 13.975], [6.064, 8.851, 5.157], [6.369, 4.394, 10.758], [8.679, 6.045, 12.955], [1.253, 4.799, 7.618], [1.504, 9.807, 12.272], [6.388, 2.295, 22.066], [6.06, 7.522, 18.437], [7.853, 2.292, 23.459], [10.415, 0.563, 20.18], [1.268, 6.189, 14.521], [1.135, 5.795, 22.069], [1.136, 9.299, 22.066], [1.138, 2.298, 22.076], [9.111, 9.308, 21.868], [3.899, 7.549, 23.825], [5.098, 0.534, 20.118], [7.896, 3.82, 19.471], [2.193, 9.426, 18.151], [6.705, 4.04, 23.888], [3.862, 9.309, 21.87], [0.153, 5.432, 15.957], [4.81, 5.755, 18.329], [3.898, 4.047, 23.836], [5.275, 7.543, 22.359], [7.858, 5.792, 23.458], [10.255, 4.044, 20.359], [1.46, 7.548, 23.878], [9.114, 2.296, 21.877], [5.269, 0.545, 22.358], [7.858, 2.803, 15.604], [8.855, 1.27, 14.736], [5.059, 0.71, 16.297], [10.519, 0.548, 22.361], [6.566, 4.157, 16.538], [6.198, 4.262, 18.517], [3.444, 9.234, 19.709], [6.711, 7.543, 23.884], [3.501, 5.877, 19.869], [3.886, 2.162, 19.784], [7.858, 9.297, 23.455], [9.198, 2.317, 19.764], [10.604, 2.57, 18.27], [7.044, 9.578, 16.647], [2.608, 5.795, 23.455], [6.385, 9.294, 22.069], [2.606, 2.296, 23.463], [9.145, 4.047, 23.832], [5.432, 5.405, 13.691], [1.454, 0.545, 23.887], [2.465, 7.498, 19.934], [2.53, 2.336, 18.239], [2.54, 0.584, 20.017], [5.341, 2.37, 18.307], [9.145, 0.544, 23.833], [4.918, 4.021, 20.249], [7.314, 8.954, 19.119], [9.251, 5.657, 19.623], [6.702, 0.545, 23.884], [10.536, 5.189, 18.083], [3.896, 0.548, 23.832], [1.457, 4.049, 23.89], [10.523, 7.548, 22.356], [6.403, 0.418, 18.283], [9.112, 9.453, 19.682], [10.522, 4.044, 22.364], [5.035, 7.542, 20.214], [9.112, 5.798, 21.872], [9.15, 7.549, 23.825], [3.865, 5.793, 21.872], [2.607, 9.3, 23.453], [3.863, 2.3, 21.877], [5.27, 4.041, 22.363], [9.861, 10.074, 17.841], [6.386, 5.791, 22.073], [1.269, 0.59, 18.345], [1.715, 4.133, 16.634], [4.872, 9.277, 18.161], [2.036, 0.233, 13.521], [9.339, 6.942, 15.755], [5.415, 8.67, 14.123], [2.945, 9.041, 15.3], [5.632, 7.354, 16.443], [4.347, 1.427, 9.798], [3.448, 7.013, 13.633], [8.812, 10.232, 16.022], [10.421, 5.044, 11.193], [9.199, 4.214, 15.421], [7.212, 6.169, 15.142], [7.87, 0.802, 19.666], [7.513, 6.111, 18.589], [8.602, 0.904, 12.332], [10.147, 7.8, 13.61], [9.846, 7.554, 20.065], [7.848, 1.481, 17.127], [5.432, 3.555, 11.767], [3.613, 2.517, 16.083], [4.882, 9.282, 16.014], [1.84, 0.852, 16.167]]}, "run_times": ["melt and quench of 2 cells with the learned potential PET-MAD, 64 runs (165 atoms): 2,070 to 5,464 s each on 4 vCPUs (AMD EPYC, Intel Xeon).", "r²SCAN relaxation, 128 runs (165 atoms): 116 to 907 s each on 16 vCPUs (AMD EPYC, Intel Xeon).", "HSE06 single point, 4 runs (165 atoms): 551 to 879 s each on 16 vCPUs (AMD EPYC, Intel Xeon)."]}